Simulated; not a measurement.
{"formula": "CuMn3O8", "space_group": "R-3m", "property": "altermagnetism and spin splitting", "method": {"name": "r²SCAN+U (U = 3 eV on Cu and 1.7 eV on Mn)", "program": "dft", "known_error": "Its classing of a given order agreed with a second analysis for all 137 antiferromagnets in our tests, so it is as sure as the calculated order and structure."}, "notes": ["The remaining notes are on the crystal's structure and ground state.", "r²SCAN+U can choose the wrong magnetic order, or give one to a crystal that really has none."], "caution": "The crystal's structure or ground state is in some doubt; see the notes after the results.", "values": {"is_altermagnet": false, "largest_spin_moment_within_a_sphere_μB": 2.62}, "structure": {"cell": {"a": 5.685, "c": 14.115}, "sites": [["Cu", "3a", 0, 0, 0], ["Mn", "9d", 0.5, 0, 0.5], ["O", "6c", 0, 0, 0.2356], ["O", "18h", 0.1491, 0.8509, 0.0904]], "relaxed_in": "r²SCAN+U (U = 3 eV on Cu and 1.7 eV on Mn)", "starting_structure": "a calculated one from the Alexandria database"}, "ground_state": {"method": "r²SCAN+U", "program": "dft", "energy_above_hull_meV_per_atom": 176, "magnetic_order": "antiferromagnetic"}, "notes_on_the_results": {"notes": ["In the calculated order, spins are opposed in 1/3 of the Mn–Mn pairs at 2.84 Å. The real crystal's pattern can be another.", "It isn't an altermagnet, since a translation takes one spin's atoms to the other's, which makes the two spins' bands the same at every k-point. None of the orders that were searched is one.", "The remaining notes are on the crystal's structure and ground state.", "Another structure of this formula, one from the Materials Project in space group R-3m too but with its atoms arranged differently, lies 6 meV per atom below the crystal.", "In its magnetic order, a distortion strains the crystal by up to 1.2% and shifts atoms by up to 0.05 Å, which is averaged out in the structure that is given.", "The crystal comes out as a metal with its U, which suits insulators: a U favours moments, and an order of charges or orbitals that would open a gap can be missed."]}}